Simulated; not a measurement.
{"formula": "Ca6PdAg", "space_group": "I4/mmm", "property": "optical response and colour of a metal", "method": {"name": "r²SCAN", "program": "dft", "known_error": "In our tests on 21 metals, its reflectance near 633 nm missed the measured one by 4 percentage points in the median, but by 19 to 28 in copper, TiN and AuAl₂, and in an earlier test by 38 in VN."}, "notes": ["The spectrum is that of independent particles, without local fields or spin–orbit coupling. The free electrons' damping isn't calculated, but taken as 0.1 eV. The transitions between bands are smeared by 0.1 eV, and their lifetimes, which would smooth peaks and dips, are left out.", "A reflectance is a flat surface's at normal incidence, and the colour is that of its mirror reflection in daylight. They and ε are means over polarisations. The film is free-standing and has that mean ε, and the sunlight is AM1.5G. The sphere is far smaller than the wavelength, and a value for a range is a mean over photon energy.", "The lowest plasmon is taken as the first energy at which ε₁ rises through zero with an ε₂ under 2, or under 5 if that zero is sharp. The strongest peak of energy loss can lie far higher."], "values": {"unscreened_plasma_energy_of_free_electrons_eV": 3.75, "least_unscreened_plasma_energy_over_polarisations_eV": 3.69, "polarisation_of_plasmon_and_onset": "none, as they are those of the mean ε", "lowest_plasmon_eV": 3.98, "interband_onset_eV": null, "width_of_clear_window_above_plasmon_eV": 0.0, "reflectance_percent": {"450 nm": 52, "550 nm": 74, "633 nm": 78, "650 nm": 78}, "permittivity_at_633_nm": {"ε1": -9.9, "ε2": 5.2}, "interband_ε2": {"0.5 eV": 62, "0.75 eV": 38, "1 eV": 21, "1.25 eV": 12, "1.5 eV": 11, "2 eV": 4.6, "3 eV": 2.9, "5 eV": 2.9}, "plasmonic_quality_−ε1/ε2_at_633_nm": 1.9, "colour_CIELAB": {"L*": 88, "a*": -2, "b*": 17, "C*": 17}, "sunlight_absorbed_by_an_opaque_piece_percent": 27, "daylight_through_a_10_nm_film_percent": 61, "width_of_hyperbolic_range_eV": 0.0, "absorption_of_a_small_sphere_in_water_um2_per_um3": {"400 to 700 nm": 62, "700 to 1350 nm": 5.2}, "mean_interband_ε2_from_800_to_2500_nm": 26}, "structure": {"cell": {"a": 5.196, "c": 19.282}, "sites": [["Ca", "4e", 0, 0, 0.25], ["Ca", "8g", 0, 0.5, 0.0905], ["Pd", "2a", 0, 0, 0], ["Ag", "2b", 0, 0, 0.5]], "relaxed_in": "r²SCAN", "starting_structure": "a calculated one from the Alexandria database"}, "ground_state": {"method": "r²SCAN", "program": "dft", "energy_above_hull_meV_per_atom": 65, "magnetic_order": "none"}, "notes_on_the_results": {"notes": ["The free electrons' plasma energy is 3.75 eV (3.7 across c and 3.9 along c). With the transitions between bands, the lowest plasmon lies at 3.98 eV, where the mean ε₁ rises through zero and ε₂, with the free electrons' part, is 1.9. By axis, the lowest plasmons are: none under 8 eV (a zero at 4.04 eV is too damped) across c and 3.90 eV along c.", "Up to 8 eV, the mean ε₂ of the transitions between bands has a local peak of 3.7 at 5.6 eV. It is already over 1 at 0.3 eV, the lowest energy that is looked at, so no onset is given. It is over 1 at the plasmon, so no clear window, in which it would stay under 1, opens there.", "At 633 nm, depending on the polarisation, it reflects 76% across c and 83% along c, a contrast of 7 points.", "Between 0.5 and 5 eV, a small sphere of it in water absorbs with its most prominent peak at 3.17 eV, where its cross-section for each volume is 113 μm² per μm³ and ε is −2.6 + 2.3i for the polarisation that absorbs most. The sphere's plasmon needs ε₁ near −3.5 and a small ε₂.", "From 5.59 eV to 5.96 eV, ε₁ is negative for one polarisation and positive for another, and that is the widest of several such stretches. But to count as hyperbolic it has to be larger in size than ε₂ in both, and no such range is 0.05 eV wide. Within that stretch it comes nearest at 5.80 eV, where ε is −0.56 + 3.2i across c and 0.62 + 3.8i along c."]}, "run_times": {"this_property": ["r²SCAN single point with independent-particle optics (8 atoms, 243 k-points, 155 bands, k·p interpolation between the k-points): 53 s on 4 vCPUs (AMD EPYC)."]}}